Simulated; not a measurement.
{"film": "amorphous In–Ga–Zn oxide (In:Ga:Zn = 1:2:1)", "defect": "one H in an oxygen vacancy", "series": "Single H atoms in oxygen vacancies in amorphous In–Ga–Zn oxide (In:Ga:Zn = 1:2:1), from site to site", "method": "Plane-wave PAW DFT in our DFT code, at the one k-point (¼, ¼, ¼) and at the film's own fixed lattice. r²SCAN found the structures, with the middle of a smooth cutoff at 330 eV in the searches and then at 540 eV. HSE06, DD-PBE0 and HISS are single points at those structures, at 510 eV. DD-PBE0 has 1/ε∞ = 0.287 of exact exchange, by the film's calculated ε∞, and HISS is a double range-separated hybrid. An even number of electrons was relaxed without spin, and then tested for a lower magnetic state in r²SCAN, but in the hybrids only at saddles with a narrow gap. \"HSE06, relaxed\" is no single point, but has each structure converged again in HSE06. At each charge DFT relaxed starting structures about the site, and for a full shell that stayed there a learned potential proposed more. The lowest form at the site was taken, which needn't be the lowest in the cell. Where hops were searched, it then settled, step by step, into any lower minimum that it reaches with its electrons kept, either over less than 0.2 eV or, if that minimum is no hop away, by a way no higher than its lowest hop. Values are for the settled form unless they say otherwise. Only forms with the H on metal were searched, and a hydroxyl beside trapped electrons may lie lower. Further electrons count as the defect's if a metal within 4.2 Å of the H has a good share of them, so their trap may be a new bond beside it. Some starts at −1 moved metals or an O by 1 to 3 Å to make room for one, and how fast such a form arises is unknown. The learned potential followed up only the first round of those starts, and only where that gave a new or lower form. A formation energy has the Fermi level at the conduction edge, counts O from ½O₂ and H from ½H₂ at rest, and has Kumagai and Oba's correction for a charge's images. A level (q/q′) is the Fermi level at which those charges tie. Levels are counted from the same method's conduction edge in the perfect cell, with its atoms at rest, so a negative one is in the gap and a positive one in the band. That edge is at Γ, from a 2×2×2 mesh. Electrons that spread over more than a quarter of the atoms are the band's, and give no value. Atoms' shares and charges, lengths and harmonic wavenumbers are r²SCAN's. A free energy adds the ideal gas and three modes for each atom that comes or goes, and no other change in the film's vibrations or edges. To see whether the glass itself had relaxed, each full shell's form was undone, with any missing O put back in the best of up to 25 holes. A form one hop away wasn't, and may include such a gain. It's the end of one of the lowest few hops, and others may end lower. In, Ga and Zn count as bonded to O within 2.65, 2.35 and 2.5 Å, and to H within 2.45, 2.2 and 2.25. A bond to O is broken or made if it passes that by 0.15 Å on both sides. Coordinates are in Å from the O, the vacant site, the H or the middle of two H.", "film's_making": "The film is modelled by 8 cubic, periodic and stoichiometric cells of 171 atoms, with no surface and no hydrogen of their own. A learned potential cooled each from a melt, at 10 K/ps from 1,900 to 700 K, at no pressure. r²SCAN relaxed the cells to zero pressure, though a cube keeps a shear stress of about 1 GPa, and aged them: it put a vacancy (neutral, and +2) or a proton at each O, or a hydride beside each metal atom, relaxed, undid that and relaxed again, and kept any form that was over 0.04 eV lower with no O–O or metal–metal bond. A wider search can still find lower ones. A sputtered or ALD film isn't made so, and its structure may differ.", "known_errors": "At 34 sites r²SCAN's search was repeated with twice the effort and another seed. Of their 60 forms, 49 kept their energy within 0.05 eV. Seven came out lower, by up to 0.4 eV (about 30% of r²SCAN's gap), and four higher, by up to 0.75. Forms in five compositions were relaxed again in cells eight times as large, in r²SCAN at the lower cutoff and with no new search. Some bare vacancies then gave their electrons to the band, and fell by 0.4 to 1.5 eV (30% of r²SCAN's gap or more), so the small cell can hold forms that a film wouldn't. They were all three neutral ones whose filled level lay within 0.3 eV of the conduction edge, three of 13 from there to 0.7, and seven of nine at +1 within 0.6, but none of 13 deeper forms. With electrons kept at the defect, 39 levels moved by 0.05 eV (root mean square; 4% of that gap), and 81 formation energies by 0.06, but 20 others, in which more than five atoms move over 0.5 Å, by 0.18 (15%). At the same structures, 16 r²SCAN levels differed in VASP by 0.04 eV, and 40 formation energies by 0.07 (root mean squares; 3 and 5% of the gap). From each method's conduction edge, 29 levels lay on average 0.57 eV higher in r²SCAN than in the RPA with G₀W₀'s edge, and 0.40 higher in HSE06 (19 and 14% of G₀W₀'s gap). DD-PBE0's and HISS's differed from the RPA's by 2 and 5% of it (root mean squares), though their gaps are 17% wider. Those tests were made before starts that rearrange the film were added at −1. With about twice the starts, that form's energy then stayed within 0.05 eV at 11 of 16 sites, fell at two, by up to 0.7 eV (about half of r²SCAN's gap), and rose at three, by up to 0.5. In cells eight times as large, 20 forms with two electrons trapped beside one H were relaxed again too. Five of the nine whose filled level lay over r²SCAN's conduction edge or within 0.3 eV of it gave them to the band, but none of 11 deeper ones. With their electrons kept, their levels moved by 0.05 eV (root mean square; 3% of r²SCAN's gap). ", "lab_check": "We found no measured thermodynamic level or formation energy of this defect in an amorphous film, so those and their trends with composition are unchecked. In crystalline ZnO, r²SCAN makes H on an O site a shallow donor, as is observed. Five of hydrogen's harmonic wavenumbers in crystalline ZnO and In₂O₃ were 5.3% from measured ones in r²SCAN (root mean square, with the stretches' anharmonicity taken out), which just misses our bar of 5%. This defect's two were 8% low and 5% high. HSE06's gap of amorphous InGaZnO₄ is 21% under measured ones, and DD-PBE0's and HISS's are 8 to 9% over.", "cell": {"atoms": "In18 Ga36 Zn18 O99", "side_Å": 13.02, "film's_density_g/cm³": 5.66}, "site": "cell 6, site 161 (InGaZn), an O that was chosen at random, apart from its cell's others", "that_O_in_the_perfect_film": {"its_metals_(and_how_many_O_each_has)": "Ga at 1.85 Å (5 O), Zn at 1.94 Å (4 O), In at 2.27 Å (5 O)", "Bader_charge_e": -1.31, "electron's_potential_energy_over_the_mean_at_O_eV": 0.33, "atoms_within_3.5_Å_xyz": "O 0.00 0.00 0.00; Ga -1.54 0.78 -0.65; Zn -0.32 -0.74 1.76; In 2.25 -0.12 -0.29; O -0.15 0.88 2.79; O -0.73 2.14 -1.95; Ga -0.56 2.35 1.84; O -1.88 2.37 0.42; O 1.99 -1.91 -1.32; O 2.14 1.42 -1.67; O 2.66 -0.13 1.77; O -2.37 0.06 -2.22; O 0.88 -2.19 2.27; Ga 0.72 1.41 -2.90; O -3.42 0.20 0.20; O -2.03 -1.45 2.40"}, "cell's_gap_eV": {"r²SCAN": 1.63, "HSE06": 2.75, "DD-PBE0": 3.81, "HISS": 3.72, "HSE06, relaxed": 2.82}, "calculated_static_permittivity_in_the_correction": 12.2, "charges": [{"charge": "+1", "starting_structures": "25", "hydrogen_is": "H on metal", "hydrogen": [{"nearest_O_Å": 2.894, "its_metals": "Ga at 1.66 Å (4 O), Zn at 1.78 Å (3 O)", "Bader_charge_e": -0.45}], "from_the_chosen_site_Å": 0.63, "film's_change": {"furthest_move": "In by 0.63 Å", "move_over_0.5_Å": "1 In"}, "atoms_within_3.5_Å_xyz": "H 0.00 0.00 0.00; Ga -1.17 0.97 -0.68; Zn 0.19 -0.53 1.69; O 0.44 1.09 2.64; O -1.34 2.57 0.38; O -2.92 0.44 0.09; O -0.15 2.25 -1.93; O -1.84 0.24 -2.32; O -1.51 -1.23 2.31; Ga -0.02 2.60 1.78; O 1.42 -1.94 2.14; O 2.58 -1.69 -1.36; O -0.19 -2.23 -2.62; In 3.45 -0.02 -0.53", "H's_wavenumbers_cm⁻¹": [1550, 934, 626], "formation_energy_eV": {"r²SCAN": 2.97, "HSE06": 3.04, "DD-PBE0": 3.51, "HISS": 3.61, "HSE06, relaxed": 3.07}, "of_which_the_images'_correction_in_r²SCAN_eV": 0.12, "to_add_for_a_free_energy_eV": {"for its O, against 0.2 bar of O₂": {"100 °C": -0.38}, "for its H, against 0.05 bar of H₂": {"100 °C": 0.31, "250 °C": 0.43}, "note": "Those two gases can't be in equilibrium together. In H₂, water sets a far lower potential for O, which wasn't calculated."}}, {"charge": "0", "starting_structures": "10, of which 8 gave electrons to the conduction band", "hydrogen_is": "H on metal", "hydrogen": [{"nearest_O_Å": 2.723, "its_metals": "Zn at 1.71 Å (3 O), In at 1.98 Å (4 O)", "Bader_charge_e": -0.42}], "trapped_electrons": {"of_the_highest_filled_level": "Ga with 4 O has 29% (and gains 0.52 e), Zn with 3 O has 6% (and gains 0.16 e)", "closest_of_those_metals": "Ga–Zn at 2.96 Å, against 3.11 in the perfect film"}, "from_the_chosen_site_Å": 0.67, "film's_change": {"furthest_move": "In by 0.29 Å"}, "trapped_electrons'_Kohn–Sham_level_eV": {"r²SCAN": -0.02, "HSE06": -0.54, "DD-PBE0": -1.46, "HISS": -1.07, "HSE06, relaxed": -0.59}, "formation_energy_eV": {"r²SCAN": 4.35, "HSE06": 4.3, "DD-PBE0": 4.36, "HISS": 4.65, "HSE06, relaxed": 4.29}}, {"charge": "−1", "starting_structures": "67, of which 36 gave electrons to the conduction band, 5 trapped their charge elsewhere in the film and 1 went to another place or bonding", "hydrogen_is": "H on metal", "hydrogen": [{"nearest_O_Å": 2.673, "its_metals": "In at 1.76 Å (4 O), Zn at 1.94 Å (3 O)", "Bader_charge_e": -0.39}], "trapped_electrons": {"of_the_highest_filled_level": "Ga with 3 O has 26% (and gains 0.89 e), Zn with 3 O has 13% (and gains 0.29 e)", "closest_of_those_metals": "Ga–Zn at 2.46 Å, against 3.11 in the perfect film"}, "from_the_chosen_site_Å": 0.99, "film's_change": {"furthest_move": "Ga by 0.69 Å", "move_over_0.5_Å": "1 Ga", "bonds_broken": "1 Ga–O", "bonds_made": "1 In–O"}, "atoms_within_3.5_Å_xyz": "H 0.00 0.00 0.00; In 1.64 -0.24 -0.59; Zn -1.32 -0.76 1.21; O 2.12 -0.23 1.61; O -1.10 0.78 2.41; O 1.33 1.26 -2.14; Ga -2.77 0.19 -0.53; O 1.10 -2.03 -1.65; O -0.07 -2.12 1.99; Ga -1.62 2.25 1.50; Ga 1.76 -1.91 2.16; O -0.48 3.36 0.53", "H's_wavenumbers_cm⁻¹": [1656, 700, 510], "trapped_electrons'_Kohn–Sham_level_eV": {"r²SCAN": -0.19, "HSE06": -0.8, "DD-PBE0": -1.73, "HISS": -1.32, "HSE06, relaxed": -0.84}, "formation_energy_eV": {"r²SCAN": 4.59, "HSE06": 4.3, "DD-PBE0": 3.93, "HISS": 4.32, "HSE06, relaxed": 4.24}, "of_which_the_images'_correction_in_r²SCAN_eV": 0.12, "to_add_for_a_free_energy_eV": {"for its O, against 0.2 bar of O₂": {"100 °C": -0.38}, "for its H, against 0.05 bar of H₂": {"100 °C": 0.29}, "note": "Those two gases can't be in equilibrium together. In H₂, water sets a far lower potential for O, which wasn't calculated."}}], "level_(+1/−1)_from_the_conduction_edge_eV": {"r²SCAN": 0.81, "HSE06": 0.63, "DD-PBE0": 0.21, "HISS": 0.35, "HSE06, relaxed": 0.59}, "stable_charge_at_the_conduction_edge,_before_any_hop": {"r²SCAN": "+1", "HSE06": "+1", "DD-PBE0": "+1", "HISS": "+1", "HSE06, relaxed": "+1"}, "those_methods_agree_on_it": true, "formation_energy_of_this_site's_vacancy_with_no_H,_before_any_settling_elsewhere,_by_charge_eV": {"+2": {"r²SCAN": 4.29, "HSE06": 4.54, "DD-PBE0": 5.47, "HISS": 5.52, "HSE06, relaxed": 4.62}, "0": {"r²SCAN": 3.55, "HSE06": 3.39, "DD-PBE0": 3.45, "HISS": 3.75, "HSE06, relaxed": 3.39}}, "energy_of_filling_it_from_H₂,_for_each_H,_with_electrons_at_the_conduction_edge_eV": {"from charge 0 to +1": {"r²SCAN": -0.58, "HSE06": -0.35, "DD-PBE0": 0.06, "HISS": -0.13, "HSE06, relaxed": -0.32}, "from charge +2 to +1": {"r²SCAN": -1.32, "HSE06": -1.51, "DD-PBE0": -1.96, "HISS": -1.91, "HSE06, relaxed": -1.55}}, "notes": ["At charge 0, in r²SCAN, HSE06 and relaxed HSE06, the highest filled level lies over the conduction edge or within 0.6 eV of it, so in a larger cell the band may take its electrons.", "At charge −1, in r²SCAN, the highest filled level lies over the conduction edge or within 0.3 eV of it, so in a larger cell the band may take its electrons."], "note_on_the_runs": "A run of rough relaxations has up to four, with the time of all and the steps of the longest.", "run_times": ["rough r²SCAN relaxations of a search, in our DFT code, 13 runs (171 atoms): 49 to 369 s each on 8 vCPUs (AMD EPYC, Intel Xeon).", "relaxations with a learned potential, and not DFT, 2 runs (171 atoms): 6 to 7 s each on one shared H100.", "rough r²SCAN relaxations of a search, in our DFT code, 33 runs (171 atoms): 160 to 1,773 s each on 4 vCPUs (AMD EPYC, Intel Xeon).", "r²SCAN relaxation and single point, in our DFT code, 4 runs (171 atoms): 220 to 364 s each on 8 vCPUs (AMD EPYC).", "single points in HSE06, DD-PBE0, HISS, with the search for lower states, in our DFT code, 2 runs (171 atoms): 40 to 42 s each on one H200.", "HSE06 relaxation and single point, in our DFT code, 2 runs (171 atoms): 21 to 26 s each on one H200.", "r²SCAN force constants by finite differences, in our DFT code, 3 runs (171 atoms): 269 to 393 s each on 8 vCPUs (AMD EPYC, Intel Xeon).", "single points in HSE06, DD-PBE0, HISS, with the search for lower states, in our DFT code, 2 runs (171 atoms): 57 to 79 s each on one H100.", "HSE06 relaxation and single point, in our DFT code, 2 runs (171 atoms): 44 to 47 s each on one H100.", "the molecule O₂ in each method, in our DFT code (2 atoms): 88 s on one H200.", "the molecule H₂ in each method, in our DFT code (2 atoms): 43 s on one H200.", "single points in r²SCAN, HSE06, DD-PBE0, HISS, with the search for lower states, in our DFT code (171 atoms): 139 s on one H200.", "single points in HSE06, with the search for lower states, in our DFT code (171 atoms): 38 s on one H200."]}